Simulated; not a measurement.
{"formula": "Na2MoO4", "space_group": "Fd-3m", "property": "relaxed structure and ground state", "method": {"name": "PBEsol", "program": "dft", "in_general": "The crystal is relaxed with density functional theory in a plane-wave PAW code, using PBEsol, a GGA functional, with spin. DFT starts from a learned potential's guess (PET-MAD or PET-OMat) where that lies near the starting structure, and from the starting structure too where the guess goes far. A few collinear magnetic orders are tried wherever a moment survives, and the relaxation keeps the starting symmetry unless such an order lowers it. All this is at 0 K, for perfectly ordered crystals, without zero-point energy, spin–orbit coupling, a Hubbard U or long-range dispersion forces."}, "values": {"volume_Å3_per_atom": 13.4, "density_g_per_cm3": 3.65, "formation_energy_eV_per_atom": -2.083, "band_gap_eV": 4.45, "least_direct_gap_eV": 4.47, "magnetic_order": "none"}, "structure": {"origin_choice": 2, "cell": {"a": 9.087}, "sites": [["Na", "16c", 0, 0, 0], ["Mo", "8b", 0.375, 0.375, 0.375], ["O", "32e", 0.2623, 0.2623, 0.2623]], "relaxed_in": "PBEsol", "starting_structure": "a measured one from the Crystallography Open Database", "before_relaxation": {"space_group": "Fd-3m", "origin_choice": 2, "cell": {"a": 9.109}, "sites": [["Na", "16c", 0, 0, 0], ["Mo", "8b", 0.375, 0.375, 0.375], ["O", "32e", 0.2627, 0.2627, 0.2627]]}}, "measured": ["Measured at 298 K: a = 9.109 Å (Fortes, Acta Crystallographica E, 2015; COD 2240655). The relaxed volume is 0.7% smaller. In the measured cell, the relaxed fractional coordinates put every atom within 0.01 Å of its measured place."], "notes_on_the_results": {"notes": ["Relaxed Na₂MoO₄: space group Fd-3m, 14 atoms in the primitive cell, 13.40 Å³ per atom, 3.65 g/cm³", "Neighbours: Na has 6 O at 2.39 Å [NaO₆ octahedron, angles 85 to 95°]. Mo has 4 O at 1.77 Å [MoO₄ tetrahedron]. O has 1 Mo at 1.77 Å and 3 Na at 2.39 Å. The shortest Na–Na distance is 3.21 Å, Na–Mo 3.77 Å and Mo–Mo 3.93 Å.", "Formation energy: −2.083 eV per atom, from bcc Na (space group Im-3m), bcc Mo (space group Im-3m) and O₂ molecules.", "Magnetism: no moments survive from a start with parallel spins.", "Band gap (PBEsol): 4.45 eV, indirect, from Γ to a point near k = (0.49, 0, 0). The least direct gap is 4.47 eV, at Γ. Here k is in the reciprocal axes of the conventional cell."]}, "run_times": {"this_calculation": ["PBEsol single point, 2 runs (14 atoms): 3 s (6×6×6 k-mesh) and 4 s (4×4×4 k-mesh, spin-polarised) on 4 vCPUs (AMD EPYC).", "PBEsol relaxation (14 atoms, 4×4×4 k-mesh, 7 steps): 4 s on 4 vCPUs (AMD EPYC).", "PBEsol single point with band energies, 2 runs (14 atoms, 4×4×4 k-mesh): 3 s (bands at 8 k-points) and 4 s (bands at 33 k-points) on 4 vCPUs (AMD EPYC).", "Together these used 72 vCPU-seconds."]}}